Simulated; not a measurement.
{"formula": "PuF3", "space_group": "P6_3/mmc", "property": "electronic permittivity and Born charges", "method": {"name": "HSE06 perturbation theory, with the ions held, on the structure from r²SCAN, in its magnetic order", "program": "dft", "known_error": "In our tests of HSE06 on 15 magnetic insulators, beside four in which it gave no value or didn't finish, the electronic permittivity was typically 6% from the measured one, and no crystal's mean error was much over 10%, except in two compounds of Eu, whose values were 20 and 51% too high."}, "notes": ["The indices and the reflectance, at normal incidence, hold well below the gap and above the vibrations, and the polarisability is by Clausius and Mossotti's relation. A single permittivity is a mean over directions, and the single index and the reflectance follow from the mean electronic permittivity. The principal indices are listed lowest first, and the birefringence is their spread.", "Tensors have x along a and y in the plane of a and b, and a Born tensor is that of the atom at its site's listed position, with a row for each direction of the field. An element's sites are numbered in the structure's order.", "The structure's stability wasn't tested in HSE06.", "The values leave out spin–orbit coupling.", "The remaining notes are on the crystal's structure and ground state.", "A real form can lie above another if it is made at high pressure or temperature. DFT can also misrank two forms, as r²SCAN puts rutile above anatase, and hcp Co above bcc.", "A partly filled 5f shell has several states in r²SCAN, and a calculation can end in one that is up to 0.1 eV per atom above the lowest, with another gap and another ranking of the magnetic orders.", "r²SCAN puts the filled 5f levels of plutonium too high and the empty ones too low, so the real gap may be much wider than r²SCAN's, as it was by 1.5 to 2 eV in our tests of three dioxides.", "With spin–orbit coupling a gap in r²SCAN is usually too narrow, so it needn't be nearer the real one than the gap without.", "r²SCAN can choose the wrong magnetic order, or give one to a crystal that really has none."], "caution": "Some of these results are doubtful; see the notes after them.", "values": {"electronic_permittivity": 2.88, "refractive_index": 1.7, "principal_refractive_indices": [1.688, 1.688, 1.717], "birefringence": 0.029, "reflectance_below_the_gap": 0.067, "electronic_polarisability_Å3_per_formula_unit": 4.81, "electronic_permittivity_tensor": [[2.85, 0, 0], [0, 2.85, 0], [0, 0, 2.95]], "born_charges_e": [{"site": "Pu", "mean": 4.09, "tensor": [[4.01, 0, 0], [0, 4.01, 0], [0, 0, 4.25]]}, {"site": "F1", "mean": -1.37, "tensor": [[-1.75, 0, 0], [0, -1.75, 0], [0, 0, -0.61]]}, {"site": "F2", "mean": -1.36, "tensor": [[-1.13, 0, 0], [0, -1.13, 0], [0, 0, -1.82]]}]}, "measured": ["Measured on PuF3 (P-3c1): refractive index 1.685 (at 589 nm, along c)."], "structure": {"cell": {"a": 4.103, "c": 7.166}, "sites": [["Pu", "2c", "1/3", "2/3", 0.25], ["F", "2b", 0, 0, 0.25], ["F", "4f", "1/3", "2/3", 0.579]], "relaxed_in": "r²SCAN", "starting_structure": "a calculated one from the Materials Project"}, "ground_state": {"method": "r²SCAN", "program": "dft", "energy_above_hull_meV_per_atom": 15, "magnetic_order": "ferromagnetic", "kind_of_order_is_decided_in_this_method": false}, "notes_on_the_results": {"notes": ["Where the gap without exact exchange is narrow or closed, as it is here, HSE06's electronic permittivity can be far off.", "The remaining notes are on the crystal's structure and ground state.", "The crystal lies 15 meV per atom above another structure of this formula, one built by analogy with a form of NdF₃, in space group P-3c1.", "The ground state's moments on plutonium are the spins alone, without the orbital moments that spin–orbit coupling brings. The real moments on plutonium, and their order, may be quite different, or they may vanish.", "The magnetic order is undecided, since the lowest states are too close to rank with confidence."]}, "run_times": {"this_property": ["HSE06 single point (8 atoms, 81 k-points, spin-polarised): 34 s on 16 vCPUs (AMD EPYC).", "HSE06 DFPT permittivity and Born charges with their ground state (8 atoms, 81 k-points, spin-polarised): 4.3 min on 16 vCPUs (AMD EPYC).", "Together these used 77 vCPU-minutes."]}}